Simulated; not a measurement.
{"formula": "C4H5ON2I", "space_group": "P-1", "property": "spin–orbit splittings at the band edges", "method": {"name": "r²SCAN with spin–orbit coupling", "program": "dft", "known_error": "In our tests on 11 semiconductors with no atom heavier than tellurium, r²SCAN's split-off energies were typically 5% under the measured ones (in Carrier and Wei, arXiv:cond-mat/0403409), while its gaps are usually too narrow, and its spin splittings have had only one test against measurement (Sakano et al., arXiv:1205.3005)."}, "notes": ["The bands, and so the gap, were made self-consistent with spin–orbit coupling, with no atom moved.", "The crystal has an inversion, which with time reversal keeps every level twofold, so no band's spins are split.", "Coordinates of k are in the reciprocal axes of the conventional cell.", "The remaining notes are on the crystal's structure and ground state.", "In a crystal of molecules, the gap in r²SCAN+rVV10 was typically 35 to 45% narrower than by G₀W₀ in our tests."], "structure": {"cell": {"a": 6.316, "b": 7.301, "c": 7.379, "alpha": 96.99, "beta": 98.24, "gamma": 113.7}, "sites": [["C", "2i", 0.0457, 0.1007, 0.2597], ["C", "2i", 0.1229, 0.0949, 0.78], ["C", "2i", 0.2517, 0.0942, 0.3602], ["C", "2i", 0.374, 0.1892, 0.8758], ["H", "2i", 0.3935, 0.1503, 1.0137], ["H", "2i", 0.4019, 0.7766, 0.5079], ["H", "2i", 0.4476, 0.3544, 0.8909], ["H", "2i", 0.4781, 0.1347, 0.7964], ["H", "2i", 0.5029, 0.3806, 0.3823], ["O", "2i", 0.0305, 0.2152, 0.7112], ["N", "2i", 0.2106, 0.9048, 0.3764], ["N", "2i", 0.461, 0.2554, 0.4398], ["I", "2i", 0.0069, 0.3573, 0.2084]], "relaxed_in": "r²SCAN+rVV10", "starting_structure": "a measured one from the Crystallography Open Database"}, "values": {"r²SCAN_gap_without_the_coupling_eV": 3.68, "r²SCAN_gap_with_the_coupling_eV": 3.67, "valence_top_at": "Γ", "conduction_bottom_at": "zone-boundary point k = (−0.5, 0.5, 0.5)", "valence_spin_splitting_meV": 0, "valence_spin_splitting_coefficient_α_eV_Å": 0, "conduction_spin_splitting_meV": 0, "conduction_spin_splitting_coefficient_α_eV_Å": 0}, "ground_state": {"method": "r²SCAN+rVV10", "program": "dft", "energy_above_hull_meV_per_atom": 380, "magnetic_order": "none"}, "notes_on_the_results": {"notes": ["Without the coupling, neither edge is a threefold level that lies clear of the other bands, so no split-off energy is given.", "The remaining notes are on the crystal's structure and ground state.", "Its volume ends 6% smaller than in the measured structure from which it began. The calculation leaves out thermal and zero-point expansion."]}, "run_times": {"this_property": ["r²SCAN single point (26 atoms, 36 k-points): 13 s on 4 vCPUs (Intel Xeon).", "r²SCAN single point (26 atoms, 140 k-points): 22 s on 16 vCPUs (Intel Xeon).", "r²SCAN single point with band energies, 3 runs (26 atoms, 36 k-points): from 6 s (bands at 73 k-points) to 9 s (bands at 45 k-points) on 16 vCPUs (AMD EPYC), summing to 24 s.", "r²SCAN+SOC single point with band energies (26 atoms, 36 k-points, with a search for the band edges): 5.1 min on 16 vCPUs (AMD EPYC).", "Together these used 95 vCPU-minutes."]}}